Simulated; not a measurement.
{"formula": "Ag2NiCl6", "space_group": "Pnnm", "property": "magnetic ordering temperature, exchange couplings and magnons", "method": {"name": "r²SCAN linear response, with a classical Monte Carlo", "program": "The DFT code and UppASD 6.0.2"}, "notes": ["The spins are turned slightly, with all the electrons free to relax, and the energy is mapped on E = −Σ J e·e over pairs of unit vectors, so a positive J favours parallel spins.", "The response leaves out the U with which the crystal was relaxed.", "The Curie–Weiss temperature is much rougher than an ordering temperature, and can have the wrong sign where couplings compete.", "A coupling's neighbours are the number of such pairs that an atom of its first site has, on average.", "An element's sites are numbered as they come in the structure.", "The remaining notes are on the crystal's structure and ground state.", "r²SCAN+U can choose the wrong magnetic order, or give one to a crystal that really has none."], "caution": "Some of these results are doubtful; see the notes after them.", "values": {"neel_temperature_K": 65, "mean_field_temperature_K": 76, "curie_weiss_temperature_K": -19, "model_keeps_the_order": true, "magnon_bandwidth_meV": 27, "mean_spins_with_what_they_induce_μB": {"Ni": 1.73}, "chief_couplings": [{"pair": "Ni–Ni", "distance_Å": 5.96, "neighbours": 2, "spins": "parallel", "J_meV": 1.34}, {"pair": "Ni–Ni", "distance_Å": 6.26, "neighbours": 2, "spins": "parallel", "J_meV": 1.0}, {"pair": "Ni–Ni", "distance_Å": 6.96, "neighbours": 8, "spins": "opposed", "J_meV": -1.25}, {"pair": "Ni–Ni", "distance_Å": 8.64, "neighbours": 2, "spins": "parallel", "J_meV": 0.6}, {"pair": "Ni–Ni", "distance_Å": 8.64, "neighbours": 2, "spins": "parallel", "J_meV": 0.04}, {"pair": "Ni–Ni", "distance_Å": 10.94, "neighbours": 2, "spins": "parallel", "J_meV": 0.16}, {"pair": "Ni–Ni", "distance_Å": 10.94, "neighbours": 8, "spins": "opposed", "J_meV": -0.14}, {"pair": "Ni–Ni", "distance_Å": 11.26, "neighbours": 8, "spins": "opposed", "J_meV": -0.08}, {"pair": "Ni–Ni", "distance_Å": 12.59, "neighbours": 4, "spins": "parallel", "J_meV": -0.18}]}, "structure": {"cell": {"a": 5.964, "b": 6.255, "c": 10.924}, "sites": [["Ag", "4e", 0, 0, 0.1734], ["Ni", "2c", 0, 0.5, 0], ["Cl", "4g", 0.2347, 0.1992, 0], ["Cl", "8h", 0.2249, 0.6747, 0.1606]], "relaxed_in": "r²SCAN+U (U = 2.4 eV on Ni)", "starting_structure": "a calculated one from the Open Quantum Materials Database"}, "ground_state": {"method": "r²SCAN+U", "program": "dft", "energy_above_hull_meV_per_atom": 41, "magnetic_order": "antiferromagnetic"}, "notes_on_the_results": {"notes": ["An oxide or a halide without a gap is often a false metal, whose couplings can be far from the real crystal's.", "In this calculation it is a metal. The moments on Ag (0.18 μB), Cl1 (0.15 μB) and Cl2 (0.13 μB) count as induced, and not as spins. Induced moments are by Hirshfeld's partitioning.", "All of one atom's couplings add up to: Ni +19.6 meV. In such a sum each counts as positive where it favours this order. The model fades them out between 12 and 24 Å, and each sum is of the faded ones, though the chief couplings are given whole. In the model, parallel spins lie 12 meV per spin above this order, with the structure held.", "In the model this order is stable against every small turn, so no spiral, canting or other order lies lower.", "The magnons are from linear spin-wave theory without anisotropy, and long waves travel at 14 km/s. But the long waves depend too much on distant couplings for that to be given as a value. The higher magnons would be broadened by the electrons' spin flips.", "The response is on a k-mesh of 216 points, with a smearing of 0.1 eV.", "A metal's distant couplings converge slowly. In our test on 142 metals of up to 16 atoms, by the force theorem, a k-mesh 1.5 times as fine, with the couplings faded out by 36 Å, changed the mean-field temperature by a median 1%. It changed those stiffnesses and magnon speeds that we would give as values by a median 3%, and one in ten by over 14%, and it reversed the order's stability against small turns in 9 of the metals.", "The remaining notes are on the crystal's structure and ground state.", "The crystal comes out as a metal with its U, which suits insulators: a U favours moments, and an order of charges or orbitals that would open a gap can be missed."]}, "run_times": {"this_property": ["r²SCAN single point (18 atoms, 48 k-points, spin-polarised, light settings): 20 s on 16 vCPUs (Intel Xeon).", "r²SCAN single point with exchange couplings (18 atoms, 216 k-points, spin-polarised): 11 min on 16 vCPUs (Intel Xeon).", "UppASD, classical Heisenberg Monte Carlo temperature scan with the model's ground state and spin waves (2 spins and 282 couplings per cell, supercells of some thousands of spins): 2.3 min on 2 vCPUs (AMD EPYC).", "Together these used 3.0 vCPU-hours."]}}